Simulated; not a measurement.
{"material": "Fd-3m ZrMo₂(100) on P-62m TaN(10-11)", "family": "joints between two conductors", "design": {"substrate": "TaN", "film": "ZrMo2", "fit": 1}, "method": "One abrupt interface between two stoichiometric slabs in vacuum, at 0 K, with the film strained to the substrate. Indices are on the axes of each space group's standard setting. Each crystal was relaxed beforehand in r²SCAN+rVV10 in VASP. The learned potential PET-MAD ranked its faces and endings, and with D3 chose the arrangement, and but for magnetic metals and some other magnets set the film's thinning and inner displacements and each slab's far face, which DFT holds as they are. r²SCAN+rVV10 in our DFT code (PAW, 480 eV, dipole correction) relaxed up to 6 Å on each side of the interface, and the same atoms of each slab alone, for up to three pairs of endings. The values are those of the pair with the highest work of separation less the cost of its two cuts, which is the potential's less what the bare slabs gain in DFT.", "check_against_measurements": {"summary": "The works were compared with published values for 30 pairs. The 6 pairs of solid elements, whose values rest on estimated surface energies, were 0.27 J/m² off (root mean square), but the 24 of a metal on a carbide, nitride or boride, mostly measured as liquid drops and then raised by 28% (the median by which the solid metals' calculated surface energies exceed their liquids' measured surface tensions), were 1.3 J/m² too high on average, and their differences hardly beat predicting none (1.15 against 1.26 J/m²). The work functions of 41 faces, nearly all of elements, were 0.31 eV off, and 0.11 eV too low on average. Works between other compounds, and the distance, are unchecked. About a fifth of the library was added after this comparison: most of its magnets, ordered alloys and semimetals, every crystal of over 24 atoms, and those with Pr, Nd or a noble gas.", "properties": {"work of separation": {"bar": "missed, with an error in a change of 1.18 J/m², against a bar of 0.45 and 1.44 for predicting no change", "least_change_taken_as_resolved": "1.45 J/m²"}, "contact potential": {"bar": "missed, with an error in a change of 0.41 eV, against a bar of 0.30 and 0.82 for predicting no change", "least_change_taken_as_resolved": "0.45 eV"}}}, "warnings": ["Nothing tests how far the two crystals would react in time, or whether this interface could be grown. Other faces, endings or oxygen contents can give very different values."], "substrate": {"formula": "TaN", "space_group": "P-62m", "lattice_lengths_A": [5.193, 5.193, 2.905], "face": "(10-11)", "cells_in_the_ending": 1, "outer_planes_before_relaxing": "N, Ta at 0.6 Å, TaN at 1.0 Å, Ta at 1.4 Å", "on_the_relaxed_bare_face": "each element's outermost atom lies at a depth of 0.0 Å for N and 0.6 Å for Ta", "bare_work_function_eV": 4.09}, "film": {"formula": "ZrMo2", "space_group": "Fd-3m", "lattice_lengths_A": [7.587, 7.587, 7.587], "face": "(100)", "cells_in_the_ending": 1, "outer_planes_before_relaxing": "Zr, Mo₂ at 0.9 Å, Zr at 1.9 Å, Mo₂ at 2.8 Å", "on_the_relaxed_bare_face": "each element's outermost atom lies at a depth of 0.0 Å for Zr and 0.8 Å for Mo", "note": "The lattice lengths are the unstrained crystal's, and the bare levels the strained film's.", "bare_work_function_eV": 3.56}, "fit": "2 cells of ZrMo₂(100) on 2 of TaN(10-11), with [011] along [1-210], in 55.6 Å² and 102 atoms; the film is strained by −0.2% and −3.2% in the plane and +1.5% along its normal", "values": {"work_of_separation_J_per_m2": 4.1, "shortest_distance_across_A": 2.04, "contact_potential_eV": -0.53}, "standard_errors": {}, "definitions": {"work_of_separation_J_per_m2": "The energy to part the interface into two relaxed slabs, with the film still strained.", "shortest_distance_across_A": "The shortest distance between an atom of the substrate and one of the film.", "contact_potential_eV": "The film's work function less the substrate's, on the bare faces that join."}, "search": ["the learned potential PET-MAD, with D3's dispersion, relaxed 32 placings of 2 pairs of endings, and has a work of separation of 4.32 J/m² for this one", "TaN ends, before relaxing and in one cell of its face, in N, Ta at 0.6 Å, TaN at 1.0 Å, Ta at 1.4 Å", "ZrMo₂ ends, before relaxing and in one cell of its face, in Zr, Mo₂ at 0.9 Å, Zr at 1.9 Å, Mo₂ at 2.8 Å"], "other_endings": ["in the same DFT with ZrMo₂ ending in Mo₂, Zr at 0.9 Å, Mo₂ at 1.9 Å, Zr at 2.8 Å, which ranks 0.35 J/m² behind: contact potential −0.41 eV and work of separation 3.72 J/m², with a bare work function of 3.68 eV for ZrMo₂ and Mo–N nearest across (its joined cell's furthest atom, of Mo, moved 0.83 Å)"], "bonding": "shortest distance across 2.04 Å (Mo–N, the film's atom first); contacts within 1.17 times their covalent radii and 0.7 Å of both atoms' shortest: Mo–N 3.6 per nm² at 2.04–2.22 Å, Zr–N 7.2 per nm² at 2.17–2.58 Å, Zr–Ta 3.6 per nm² at 2.71–3.48 Å, Mo–Ta 7.2 per nm² at 2.74–3.43 Å", "structure": {"cell_A": [[5.193, 0.0, 0.0], [0.0, 10.707, 0.0], [0.0, 0.0, 38.4]], "symbols": "N Ta Ta N Ta N N Ta Ta N Ta N N Ta Ta N Ta N N Ta Ta N Ta N N Ta Ta N Ta N N Ta Ta N Ta N N Ta Ta N Ta N N Ta Ta N Ta N N Ta Ta N Ta N N Ta Ta N Ta N Mo Mo Zr Mo Mo Zr Mo Mo Zr Mo Mo Zr Mo Mo Zr Mo Mo Zr Mo Mo Zr Mo Mo Zr Mo Mo Zr Mo Mo Zr Mo Mo Zr Mo Mo Zr Mo Mo Zr Mo Mo Zr", "substrate_atoms": 60, "positions_from_the_learned_potential_A": [[0.97, 4.71, 6.83], [0.04, 3.07, 7.43], [2.59, 0.84, 7.71], [0.6, 1.02, 7.62], [2.62, 4.36, 8.09], [3.59, 2.4, 8.63], [1.01, 3.25, 9.21], [5.19, 1.42, 9.74], [5.18, 4.75, 10.13], [3.16, 4.73, 10.14], [2.6, 2.68, 10.54], [3.61, 0.85, 11.1], [1.01, 1.68, 11.63], [2.6, 5.2, 12.18], [5.19, 3.15, 12.59], [3.15, 3.15, 12.59], [2.59, 1.1, 12.99], [1.03, 4.63, 13.52], [0.97, 0.12, 14.1], [2.63, 3.6, 14.6], [5.19, 1.62, 15.06], [3.16, 1.55, 15.03], [0.05, 4.9, 15.42], [1.09, 3.09, 15.96], [3.71, 3.8, 16.44], [2.61, 2.03, 17.09], [5.07, 0.08, 17.6], [0.64, 5.39, 17.42], [0.06, 3.35, 17.86], [1.02, 1.65, 18.53], [3.57, 10.07, 6.83], [2.64, 8.43, 7.43], [5.19, 6.19, 7.71], [3.2, 6.37, 7.62], [0.02, 9.72, 8.09], [0.99, 7.75, 8.63], [3.61, 8.6, 9.21], [2.59, 6.77, 9.74], [2.59, 10.11, 10.13], [0.56, 10.08, 10.14], [0.0, 8.03, 10.54], [1.01, 6.21, 11.1], [3.61, 7.04, 11.63], [5.19, 10.55, 12.18], [2.6, 8.51, 12.59], [0.56, 8.51, 12.59], [0.0, 6.47, 12.98], [3.59, 9.98, 13.54], [3.63, 5.45, 14.05], [5.15, 8.99, 14.66], [2.59, 6.93, 15.01], [0.55, 6.96, 15.05], [2.53, 10.23, 15.45], [3.54, 8.42, 16.0], [0.89, 9.27, 16.58], [5.09, 7.38, 17.11], [2.67, 5.31, 17.24], [3.04, 10.69, 17.45], [2.47, 8.59, 17.88], [3.4, 6.78, 18.37], [1.87, 7.22, 31.55], [1.87, 4.18, 31.57], [4.47, 8.38, 30.69], [0.58, 5.71, 29.8], [3.17, 5.7, 29.81], [1.87, 8.38, 28.8], [4.47, 4.37, 27.88], [4.47, 7.04, 27.88], [1.87, 5.7, 26.92], [3.16, 8.38, 25.96], [0.57, 8.38, 25.96], [4.46, 5.7, 24.99], [1.87, 7.03, 24.06], [1.87, 4.35, 24.04], [4.47, 8.39, 23.11], [0.44, 5.7, 22.2], [3.09, 5.69, 22.12], [1.9, 8.42, 21.27], [4.16, 4.29, 20.17], [4.18, 7.13, 20.17], [1.35, 5.88, 19.55], [1.87, 1.86, 31.55], [1.87, 9.53, 31.57], [4.47, 3.03, 30.69], [0.58, 0.35, 29.8], [3.17, 0.35, 29.81], [1.87, 3.03, 28.8], [4.47, 9.72, 27.88], [4.47, 1.68, 27.88], [1.87, 0.35, 26.92], [3.16, 3.03, 25.96], [0.57, 3.03, 25.96], [4.46, 0.35, 24.99], [1.86, 1.7, 24.03], [1.87, 9.73, 24.07], [4.46, 3.02, 23.05], [0.65, 0.35, 22.12], [3.31, 0.36, 22.2], [1.83, 3.05, 21.06], [4.8, 9.55, 20.13], [4.69, 1.74, 20.13], [2.35, 0.29, 19.55]], "relaxed_positions_A": [[0.97, 4.71, 6.83], [0.04, 3.07, 7.43], [2.59, 0.84, 7.71], [0.6, 1.02, 7.62], [2.62, 4.36, 8.09], [3.59, 2.4, 8.63], [1.01, 3.25, 9.21], [5.19, 1.42, 9.74], [5.18, 4.75, 10.13], [3.16, 4.73, 10.14], [2.6, 2.68, 10.54], [3.61, 0.85, 11.1], [1.01, 1.68, 11.63], [2.6, 5.2, 12.18], [5.19, 3.15, 12.59], [3.15, 3.15, 12.59], [2.58, 1.1, 13.0], [1.03, 4.64, 13.53], [0.99, 0.1, 14.09], [2.62, 3.61, 14.6], [5.19, 1.59, 15.04], [3.15, 1.55, 15.01], [0.04, 4.89, 15.42], [1.07, 3.08, 15.95], [3.69, 3.81, 16.44], [2.6, 2.03, 17.06], [5.08, 0.06, 17.56], [0.63, 5.37, 17.43], [0.04, 3.34, 17.85], [0.99, 1.62, 18.47], [3.57, 10.07, 6.83], [2.64, 8.43, 7.43], [5.19, 6.19, 7.71], [3.2, 6.37, 7.62], [0.02, 9.72, 8.09], [0.99, 7.75, 8.63], [3.61, 8.6, 9.21], [2.59, 6.77, 9.74], [2.59, 10.11, 10.13], [0.56, 10.08, 10.14], [0.0, 8.03, 10.54], [1.01, 6.21, 11.1], [3.61, 7.04, 11.63], [5.19, 10.55, 12.18], [2.6, 8.51, 12.59], [0.56, 8.51, 12.59], [-0.0, 6.47, 12.99], [3.6, 9.98, 13.55], [3.63, 5.45, 14.04], [5.16, 8.98, 14.66], [2.59, 6.94, 14.99], [0.55, 6.94, 15.03], [2.54, 10.23, 15.46], [3.57, 8.42, 16.0], [0.92, 9.25, 16.57], [5.14, 7.36, 17.1], [2.67, 5.34, 17.25], [3.05, 10.7, 17.45], [2.5, 8.59, 17.88], [3.47, 6.81, 18.36], [1.92, 7.24, 31.67], [1.92, 4.21, 31.68], [4.52, 8.41, 30.8], [0.63, 5.73, 29.92], [3.22, 5.73, 29.92], [1.92, 8.41, 28.92], [4.52, 4.4, 27.99], [4.52, 7.06, 27.99], [1.92, 5.73, 27.03], [3.21, 8.41, 26.07], [0.62, 8.41, 26.07], [4.51, 5.73, 25.11], [1.92, 7.06, 24.16], [1.9, 4.38, 24.16], [4.54, 8.41, 23.19], [0.49, 5.72, 22.25], [3.12, 5.73, 22.21], [1.98, 8.45, 21.33], [4.19, 4.31, 20.2], [4.27, 7.15, 20.21], [1.41, 5.86, 19.59], [1.92, 1.89, 31.67], [1.92, 9.56, 31.68], [4.52, 3.06, 30.8], [0.63, 0.38, 29.92], [3.22, 0.38, 29.92], [1.92, 3.06, 28.92], [4.52, 9.75, 27.99], [4.52, 1.71, 27.99], [1.92, 0.38, 27.03], [3.21, 3.05, 26.07], [0.62, 3.05, 26.07], [4.51, 0.38, 25.11], [1.92, 1.73, 24.14], [1.93, 9.75, 24.16], [4.49, 3.06, 23.15], [0.69, 0.37, 22.19], [3.34, 0.38, 22.26], [1.87, 3.09, 21.25], [4.82, 9.57, 20.21], [4.78, 1.77, 20.18], [2.38, 0.36, 19.56]], "largest_force_eV_per_A": 0.064}, "run_times": ["structure search with the learned potential PET-MAD and D3 (102 atoms): 238 s on 16 vCPUs (AMD EPYC).", "r²SCAN+rVV10 relaxation of a slab in our DFT code, 5 runs (42 to 102 atoms): 50 to 496 s each on 16 vCPUs (AMD EPYC).", "r²SCAN+rVV10 single point of a slab in our DFT code, 5 runs (42 to 102 atoms): 27 to 253 s each on 16 vCPUs (AMD EPYC, Intel Xeon)."]}